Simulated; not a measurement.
{"material": "amorphous Sn₇₅Zn₁₄In₁₁ oxide", "family": "amorphous oxide semiconductors", "design": {"base": "Sn", "second": "Zn", "second_percent": 14, "third": "In", "third_percent": 11, "fourth": null, "fourth_percent": 0}, "nominal_atomic_percent": {"In": 3.92, "O": 64.35, "Sn": 26.74, "Zn": 4.99}, "method": "One cell of this glass, which learned potentials quenched from the melt and DFT then relaxed. One cell's values scatter about the glass's. Springs kept the hot anions from pairing. So fast a quench leaves more disorder than a real glass has, and the composition may really crystallise or unmix. VASP then calculated the cells in r²SCAN+rVV10 at one k-point, without spin. A cell counts as relaxed if no force is over 0.15 eV/Å. A learned potential proposes how the ions follow a strain or a field, and directions in which it slides are pinned. That can leave one cell's modulus a fifth too high. The moduli are Voigt's averages, an upper bound. Neighbours are counted within 1.32 times the cation's usual distance to its three nearest anions, and their means are over the cations. The mean bond length averages each kind of bond's median. The formation energy is from the elements' crystals and molecules, whose runs had their own cutoff and k-meshes, with no correction. The electrons' responses are plain r²SCAN's. The spectrum is of independent electrons on a finer mesh, with the empty bands raised by HSE06's shift. Tauc's line is fitted where α is 30,000 to 200,000 per cm, and no gap is given where it ends well below the cells' lowest transitions. The index is at 633 nm, from ε∞ in a finite field, with that spectrum's dispersion.", "check_against_measurements": {"summary": "Against measurements on dense films and bulk glasses of oxides and oxynitrides, this method's mean error, and its root-mean-square error in a change, were: density 1% low and 5% (45 cases); Young's modulus 18% low and 21% (29 cases); index 1% high and 3% (34 cases); dielectric constant κ 3% low and 37% (76 cases); Tauc gap 13% low and 23% (31 cases, and 1 with no value). Over amorphous materials of all sorts, they were 1% high and 2% for 50 bond lengths, and 1% high and 13% for 53 coordination numbers. No formation energy or thermal conductivity was compared.", "properties": {"density": {"bar": "met", "least_change_taken_as_resolved": "12%"}, "Young's modulus": {"bar": "missed, with an error in a change of 21% (23% among films), against a bar of 11% and 64% for predicting no change", "least_change_taken_as_resolved": "26%"}, "refractive index": {"bar": "missed, with an error in a change of 4.1% among films, against a bar of 3.5% and 19% for predicting no change", "least_change_taken_as_resolved": "7%"}, "dielectric constant κ": {"bar": "missed, with an error in a change of 37% (45% among films), against a bar of 15% and 90% for predicting no change", "least_change_taken_as_resolved": "57%"}, "mean bond length": {"bar": "missed, with an error in a change of 2.7% among films, against a bar of 2% and 22% for predicting no change", "least_change_taken_as_resolved": "4%"}, "mean coordination number": {"bar": "missed, with an error in a change of 13% (15% among films), against a bar of 10% and 69% for predicting no change", "least_change_taken_as_resolved": "17%"}}}, "atoms_in_the_cell": {"In": 4, "O": 65, "Sn": 27, "Zn": 5}, "density_g_per_cm3": 6.544, "youngs_modulus_gpa": 122.427, "mean_coordination": 5.583, "mean_bond_length_angstrom": 2.066, "formation_energy_ev_per_atom": -1.724, "bulk_modulus_gpa": 116.062, "shear_modulus_gpa": 46.227, "failures": [], "structure_from_the_learned_potential": {"cubic_cell_side_angstrom": 10.87, "positions_angstrom": {"In": [[0.4, 8.828, 1.345], [6.366, 1.696, 6.683], [6.126, 8.669, 3.784], [8.758, 1.483, 4.114]], "O": [[4.529, 10.138, 3.744], [5.462, 6.779, 7.996], [1.794, 3.258, 9.731], [9.899, 1.763, 10.493], [9.06, 3.514, 7.191], [2.225, 7.904, 0.96], [1.846, 2.018, 1.023], [8.017, 5.378, 5.186], [1.658, 6.764, 6.923], [9.449, 9.491, 7.69], [7.275, 10.796, 3.349], [2.791, 0.925, 9.213], [5.511, 4.901, 4.786], [3.545, 9.298, 6.407], [0.018, 4.114, 1.598], [3.874, 4.493, 0.222], [7.045, 8.686, 1.582], [7.82, 1.882, 8.43], [5.372, 6.979, 2.616], [6.23, 3.864, 7.372], [2.605, 5.216, 2.476], [1.707, 9.454, 8.397], [9.938, 7.242, 6.242], [4.304, 1.551, 7.127], [4.377, 9.5, 8.978], [4.023, 9.883, 0.608], [8.839, 3.398, 3.194], [1.834, 10.285, 2.855], [10.621, 1.936, 5.348], [5.327, 7.453, 10.811], [2.89, 4.797, 5.267], [0.337, 0.904, 8.187], [10.274, 6.973, 1.106], [8.064, 8.681, 4.804], [7.961, 5.628, 2.314], [6.192, 10.35, 6.594], [1.915, 3.235, 7.28], [0.312, 4.655, 5.331], [6.965, 0.046, 0.357], [7.393, 2.606, 0.708], [2.767, 7.693, 4.085], [5.538, 4.042, 2.412], [3.724, 4.712, 8.311], [1.222, 5.579, 10.395], [8.012, 5.819, 7.776], [2.877, 2.548, 3.842], [5.838, 7.619, 5.674], [4.624, 1.588, 1.803], [9.466, 1.083, 2.174], [2.992, 7.015, 9.248], [6.316, 4.909, 10.344], [6.62, 2.33, 4.553], [2.166, 0.599, 5.663], [9.91, 9.37, 2.806], [10.649, 5.327, 8.276], [1.472, 10.387, 0.156], [0.696, 9.119, 5.471], [8.378, 0.819, 6.056], [5.197, 2.332, 9.707], [8.202, 6.994, 10.351], [0.101, 6.813, 3.703], [9.043, 4.301, 10.333], [10.623, 7.782, 9.283], [6.943, 9.188, 8.977], [9.522, 9.749, 0.147]], "Sn": [[1.612, 6.255, 4.94], [2.664, 9.701, 4.579], [6.362, 5.763, 6.449], [7.69, 4.044, 8.801], [4.634, 5.927, 9.657], [5.45, 3.14, 0.602], [9.75, 1.679, 7.209], [2.864, 0.025, 7.436], [5.767, 9.475, 10.608], [0.937, 1.33, 10.07], [9.946, 8.322, 4.486], [0.361, 8.354, 7.39], [2.707, 8.833, 10.108], [8.815, 8.723, 9.467], [1.915, 4.155, 0.793], [9.33, 2.905, 1.203], [6.851, 6.708, 1.089], [8.372, 10.268, 1.75], [1.591, 2.784, 5.372], [10.117, 6.012, 10.239], [7.131, 4.289, 3.709], [1.76, 5.22, 8.379], [3.931, 4.251, 3.672], [9.616, 5.279, 6.489], [3.575, 2.729, 8.609], [2.968, 0.445, 1.612], [5.3, 8.71, 7.308]], "Zn": [[3.451, 7.149, 2.254], [8.008, 9.773, 6.4], [5.609, 0.956, 3.405], [9.999, 5.657, 2.49], [7.897, 1.238, 10.153]]}}, "structure_relaxed_by_dft": {"cubic_cell_side_angstrom": 10.848, "positions_angstrom": {"In": [[0.404, 8.835, 1.357], [6.348, 1.682, 6.679], [6.094, 8.663, 3.771], [8.758, 1.47, 4.106]], "O": [[4.482, 10.142, 3.703], [5.453, 6.764, 7.988], [1.79, 3.242, 9.715], [9.892, 1.763, 10.465], [9.091, 3.502, 7.219], [2.219, 7.891, 0.96], [1.849, 2.002, 1.035], [8.011, 5.354, 5.184], [1.657, 6.754, 6.893], [9.433, 9.496, 7.67], [7.238, 10.751, 3.357], [2.8, 0.916, 9.202], [5.505, 4.882, 4.788], [3.537, 9.285, 6.384], [0.03, 4.098, 1.603], [3.87, 4.471, 0.223], [7.027, 8.664, 1.552], [7.807, 1.859, 8.407], [5.365, 6.962, 2.611], [6.224, 3.85, 7.363], [2.604, 5.206, 2.482], [1.708, 9.437, 8.367], [9.913, 7.236, 6.237], [4.289, 1.549, 7.102], [4.364, 9.487, 8.961], [4.009, 9.875, 0.613], [8.833, 3.391, 3.183], [1.786, 10.27, 2.845], [10.587, 1.924, 5.336], [5.3, 7.442, 10.789], [2.902, 4.782, 5.26], [0.353, 0.885, 8.169], [10.262, 6.978, 1.115], [8.028, 8.624, 4.789], [7.948, 5.631, 2.323], [6.167, 10.328, 6.584], [1.898, 3.228, 7.267], [0.318, 4.642, 5.308], [6.92, 0.065, 0.361], [7.389, 2.605, 0.688], [2.766, 7.689, 4.072], [5.543, 4.034, 2.402], [3.726, 4.703, 8.286], [1.227, 5.561, 10.381], [8.001, 5.811, 7.768], [2.868, 2.533, 3.823], [5.804, 7.595, 5.655], [4.621, 1.601, 1.801], [9.425, 1.079, 2.159], [2.978, 7.006, 9.224], [6.308, 4.906, 10.336], [6.618, 2.328, 4.547], [2.148, 0.607, 5.647], [9.866, 9.355, 2.806], [10.633, 5.345, 8.261], [1.455, 10.357, 0.143], [0.684, 9.123, 5.456], [8.357, 0.799, 6.035], [5.195, 2.325, 9.675], [8.188, 6.983, 10.326], [0.106, 6.808, 3.697], [9.032, 4.302, 10.328], [10.619, 7.79, 9.274], [6.922, 9.153, 8.961], [9.485, 9.749, 0.139]], "Sn": [[1.627, 6.238, 4.918], [2.635, 9.688, 4.566], [6.35, 5.747, 6.44], [7.683, 4.03, 8.794], [4.618, 5.914, 9.642], [5.45, 3.124, 0.595], [9.724, 1.645, 7.204], [2.855, 0.03, 7.417], [5.746, 9.457, 10.589], [0.946, 1.318, 10.053], [9.919, 8.308, 4.479], [0.363, 8.344, 7.374], [2.69, 8.821, 10.086], [8.8, 8.713, 9.441], [1.916, 4.137, 0.798], [9.314, 2.906, 1.193], [6.837, 6.686, 1.075], [8.333, 10.248, 1.746], [1.577, 2.774, 5.36], [10.108, 6.015, 10.227], [7.127, 4.281, 3.699], [1.763, 5.225, 8.363], [3.937, 4.231, 3.663], [9.606, 5.266, 6.478], [3.566, 2.723, 8.589], [2.977, 0.443, 1.642], [5.281, 8.687, 7.295]], "Zn": [[3.45, 7.144, 2.238], [7.982, 9.733, 6.374], [5.6, 0.973, 3.41], [9.989, 5.64, 2.494], [7.912, 1.203, 10.13]]}}, "run_times": ["melt and quench on the learned potential PET-MAD-S 1.6 (with VASP's single points, to correct its pressure), 6 runs (101 atoms): 2,081 to 4,658 s each on 16 vCPUs (AMD EPYC, Intel Xeon).", "r²SCAN+rVV10 relaxation in VASP, 6 runs (101 atoms): 724 to 2,863 s each on 16 vCPUs (AMD EPYC, Intel Xeon).", "r²SCAN response to a field in VASP, 4 runs (101 atoms): 1,680 to 2,763 s each on 16 vCPUs (AMD EPYC, Intel Xeon).", "r²SCAN+rVV10 force constants in VASP, 4 runs (101 atoms): 1,426 to 2,241 s each on 16 vCPUs (AMD EPYC, Intel Xeon).", "r²SCAN+rVV10 elastic constants in VASP, 6 runs (101 atoms): 2,137 to 3,398 s each on 16 vCPUs (AMD EPYC, Intel Xeon).", "HSE06 levels in VASP, 4 runs (101 atoms): 233 to 396 s each on 16 vCPUs (AMD EPYC, Intel Xeon).", "r²SCAN optical spectrum in VASP, 4 runs (101 atoms): 1,193 to 1,564 s each on 16 vCPUs (Intel Xeon)."]}